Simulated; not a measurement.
{"formula": "Tl3AgNp2S6", "space_group": "C2/m", "property": "Bader charges", "method": {"name": "r²SCAN+rVV10, with Bader's analysis of the density", "program": "our DFT code", "known_error": "In our tests on over 100 crystals, our DFT code's and VASP's mean charges of an element differed by 0.01 e in the median, and by about 0.3 e at most, in perchlorates, where our DFT code's match a calculation with all the electrons."}, "notes": ["A Bader charge is not an oxidation state: in a salt it's usually smaller, and in an alloy it also counts how the atoms share the space.", "Our own script averages the atoms' charges, and gives any maximum of the density on a bond between two like atoms of a non-metal or metalloid to those atoms.", "The values leave out spin–orbit coupling.", "The remaining notes are on the crystal's structure and ground state.", "A partly filled 5f shell has several states in r²SCAN, and a calculation can end in one that is up to 0.1 eV per atom above the lowest, with another gap and another ranking of the magnetic orders.", "The ground state's moments on neptunium are the spins alone, without the orbital moments that spin–orbit coupling brings. The real moments on neptunium, and their order, may be quite different, or they may vanish.", "r²SCAN puts the filled 5f levels of neptunium too high and the empty ones too low, so the real gap may be much wider than r²SCAN's.", "r²SCAN+rVV10 can choose the wrong magnetic order, or give one to a crystal that really has none."], "structure": {"cell": {"a": 6.846, "b": 11.968, "c": 7.778, "beta": 106.5}, "sites": [["Tl", "2a", 0, 0, 0], ["Tl", "4g", 0, 0.3423, 0], ["Ag", "2d", 0, 0.5, 0.5], ["Np", "4h", 0, 0.1672, 0.5], ["S", "4i", 0.2195, 0, 0.6931], ["S", "8j", 0.2461, 0.3217, 0.7088]], "relaxed_in": "r²SCAN+rVV10", "starting_structure": "a calculated one from the Alexandria database"}, "values": {"mean_charges_e": {"Tl": 0.6, "Ag": 0.49, "Np": 2.02, "S": -1.06}, "mean_basin_volumes_Å3": {"Tl": 28.9, "Ag": 20.2, "Np": 19.0, "S": 26.8}}, "ground_state": {"method": "r²SCAN+rVV10", "program": "our DFT code", "energy_above_hull_meV_per_atom": 25, "magnetic_order": "antiferromagnetic"}, "run_times": {"this_property": ["Our DFT code, r²SCAN+rVV10 single point with Bader charges (24 atoms, 80 k-points, spin-polarised): 11 min on 16 vCPUs (Intel Xeon)."]}}